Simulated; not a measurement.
{"formula": "FeNiIr2", "space_group": "C2/m", "property": "magnetocrystalline anisotropy and orbital moments", "method": {"name": "r²SCAN with spin–orbit coupling, in the projected form, by second variation, summed by tetrahedra", "program": "dft", "known_error": "On 20 ferromagnetic metals in our tests, given their measured structures and orders, it had the measured easy direction for 16 and the anisotropy constant within a factor of two for 10, but another order can reverse its sign. r²SCAN has no unique form for spins that can tilt. On 60 random magnets with small cells, in the DFT code but with smearing, older PAW data and coarser k-meshes, the spin–orbit part in its multicollinear form, which we trust less, differed from the projected form's by a median of 21%, and had the other sign for 6. In the projected form, second variation came within 10% of self-consistent runs for 56 of the 58 of those that had both."}, "notes": ["With so heavy an element, second variation can be a third off a self-consistent result.", "The anisotropy is for 0 K, and includes the dipolar energy. We haven't tested the orbital moments against measurements.", "The remaining notes are on the crystal's structure and ground state.", "r²SCAN puts the magnetic metals Cr, Fe and Co too low in energy beside many of their compounds, so one that has been made can seem unstable, most of all where that element is among its competing phases.", "r²SCAN can give a metal moments that are too large, or that the real one lacks, and can choose the wrong order."], "structure": {"cell": {"a": 8.502, "b": 2.676, "c": 4.646, "beta": 100.43}, "sites": [["Fe", "2a", 0, 0, 0], ["Ni", "2d", 0, 0.5, 0.5], ["Ir", "4i", 0.2517, 0, 0.7488]], "relaxed_in": "r²SCAN", "starting_structure": "a calculated one from the Alexandria database"}, "values": {"anisotropy_constant_MJ_per_m3": 4.95, "anisotropy_energy_meV_per_magnetic_atom": 0.8, "easy_axis": "[1 0 0.87]", "direction_is_clear_of_the_k_point_error": true, "orbital_moments_μB": {"spins along [1 0 0.87]": {"Fe": 0.085, "Ni": 0.036}, "spins along [−0.17 0 1]": {"Fe": 0.077, "Ni": -0.005}}}, "ground_state": {"method": "r²SCAN", "program": "dft", "energy_above_hull_meV_per_atom": 40, "magnetic_order": "antiferromagnetic"}, "notes_on_the_results": {"notes": ["In the calculated order, spins are parallel out to 2.68 Å, and opposed in all of the Fe–Fe pairs at 4.46 Å and in all of the Ni–Ni pairs at 4.46 Å. The real crystal's pattern can be another.", "Spin–orbit coupling is added to the collinear state by second variation. In r²SCAN the spin moments within atomic spheres are Fe ±3.14, Ni ±0.80 μB. The magnetic atoms are taken to be those of Fe and Ni.", "The easiest direction is [1 0 0.87]. Spins along [−0.17 0 1] cost 0.80 meV per magnetic atom more, and along b, the hardest, 0.82. The barrier between the first two is K = 4.95 MJ/m³, to within about 0.19 from the k-points and how they are summed.", "In meV per magnetic atom, the energy along [−0.17 0 1] less that along [1 0 0.87] is made of +0.81 from spin–orbit coupling in second variation with smearing, +0.05 from removing the smearing and −0.06 from the dipolar fields between the atoms (without a sample's shape). Half the change in each element's spin–orbit energy is Fe −0.12, Ni +0.18, Ir +0.63. That splits what two elements cause together equally between them, and would add up to the first part if second order were exact.", "Orbital moments are means over a site's atoms, projected on orthogonalised (Löwdin) atomic orbitals, in second variation, and positive where parallel to the atom's spin.", "The dipolar part is summed over the spin density of the run without spin–orbit coupling. It leaves out each atom's field on itself, taking an atom to be all the points that lie nearest to it.", "In its projected form, r²SCAN sees the spin density only along the direction that is being tested, so a tilt of the spins away from that direction has no exchange field.", "The finest k-mesh has 10,584 points. The directions' energies are summed on it by tetrahedra, which have no smearing but converge more slowly with the k-mesh. The density, the spin and orbital moments and the elements' shares have a Gaussian smearing of 0.1 eV. The PAW data and the cutoff, of 627 eV, are the defaults of the DFT code."]}, "run_times": {"this_property": ["r²SCAN single point (8 atoms, 392 k-points, spin-polarised): 24 s on 8 vCPUs (Intel Xeon).", "NumPy and SciPy, dipolar sum over the spin density: 2 s on 8 vCPUs (Intel Xeon).", "r²SCAN single point with force-theorem magnetic anisotropy, continued from the converged state, 2 runs (8 atoms, 392 k-points, spin-polarised): 7.8 min (3,136-point k-mesh for the non-self-consistent bands) and 21 min (10,584-point k-mesh for the non-self-consistent bands) on 8 vCPUs (Intel Xeon).", "Together these used 3.9 vCPU-hours."]}}